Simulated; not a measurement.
{"formula": "Ba2NiAuN", "space_group": "P4/mmm", "property": "plasma frequency and Fermi velocity", "method": {"name": "r²SCAN", "program": "The DFT code and BoltzTraP2 26.3.1", "known_error": "In our tests on 28 metals, its plasma frequencies missed the measured ones by 13% in the median and were mostly too high, most of all in the magnets Fe and FeSn, at 1.7 and 2.6 times the measured."}, "notes": ["BoltzTraP2 interpolated the bands from 430 irreducible k-points. The sums over the Fermi surface are at 300 K, without spin–orbit coupling. The plasma frequency is Drude's, unscreened. All electrons are taken to have one mean free path λ, which isn't calculated. Correlations that make electrons heavier are left out."], "values": {"plasma_frequency_eV": 3.62, "rms_fermi_velocity_1e5_m_per_s": 5.24, "resistivity_times_mean_free_path_1e-16_ohm_m2": 20.7, "lowest_plasma_frequency_eV": 3.18, "highest_plasma_frequency_eV": 4.37, "resistivity_times_mean_free_path_along_best_axis_1e-16_ohm_m2": 13.1, "resistivity_times_mean_free_path_along_worst_axis_1e-16_ohm_m2": 29.1}, "structure": {"cell": {"a": 5.756, "c": 3.569}, "sites": [["Ba", "2e", 0, 0.5, 0.5], ["Ni", "1a", 0, 0, 0], ["Au", "1c", 0.5, 0.5, 0], ["N", "1b", 0, 0, 0.5]], "relaxed_in": "r²SCAN", "starting_structure": "a calculated one from the Alexandria database"}, "ground_state": {"method": "r²SCAN", "program": "dft", "energy_above_hull_meV_per_atom": 32, "magnetic_order": "none"}, "notes_on_the_results": {"notes": ["The plasma frequency is 3.18 eV in the ab plane and 4.37 along c, with a root mean square of 3.62. On their own k-mesh, these sums have 0.43 states per eV and atom at the Fermi level.", "The resistivity times λ is 29.1 × 10⁻¹⁶ Ω m² in the ab plane and 13.1 along c, with a harmonic mean of 20.7."]}, "run_times": {"this_property": ["r²SCAN single point with band energies, 4 runs (5 atoms, 350 k-points): from 24 s (bands at 175 k-points) to 43 s (bands at 320 k-points) on 4 vCPUs (Intel Xeon), summing to 2.0 min.", "r²SCAN single point with band energies (5 atoms, 350 k-points, bands at 430 k-points): 6 s on 16 vCPUs (AMD EPYC).", "BoltzTraP2, band interpolation and Boltzmann transport, 3 runs (5 atoms): from 5 s (4 bands, 75 irreducible k-points) to 6 s (5 bands, 430 irreducible k-points) on 4 vCPUs (Intel Xeon), summing to 16 s.", "Together these used 11 vCPU-minutes."]}}